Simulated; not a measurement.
{"formula": "SrMg6Ag2", "space_group": "P4/mmm", "property": "orbital make-up of the electronic states", "method": {"name": "r²SCAN, with Löwdin's projections of the states", "program": "our DFT code", "known_error": "In our tests on 61 crystals, our DFT code and VASP agreed within 0.05 eV on a centre and 1 point on a share nine times in ten, but another choice of orbitals often changes a share by 10 to 60% of itself, and typically moves a centre by 0.1 eV, or by 0.3 for an early metal's d and 0.7 for a metal's p."}, "notes": ["Our DFT code projects the states on free atoms' orbitals, made orthogonal by Löwdin's method, and our own script averages over energy, so counts and shares are approximate.", "A shell's centre is the mean energy of the middle 80% of its filled states, over all its element's atoms, and its marks are the means around their 10% and 90% points. Its count includes its share of the bonds, so a formally empty shell has one too.", "Energies are from the Fermi level, and states are counted down to −12 eV. A shell may have gaps between its marks, so its centre is a mean and needn't be a level. Weight in a distant band can pull a mark far out, and the centre too.", "Densities of states are of both spins, and are converged to about 5%, except beside narrow peaks and in dips. Those at the Fermi level are averaged over about 0.1 eV, so beside a steep edge they take in its tail.", "The empty d shell of Sr is projected on for the shares, and not for the counts.", "The d shell of Sr is wide enough to take in part of the neighbours' states, so its weight at the Fermi level can be too high."], "caution": "Some of these results are doubtful; see the notes after them.", "structure": {"cell": {"a": 4.517, "c": 10.534}, "sites": [["Sr", "1a", 0, 0, 0], ["Mg", "1b", 0, 0, 0.5], ["Mg", "1d", 0.5, 0.5, 0.5], ["Mg", "4i", 0, 0.5, 0.2883], ["Ag", "2h", 0.5, 0.5, 0.1316]], "relaxed_in": "r²SCAN", "starting_structure": "a calculated one from the Alexandria database"}, "values": {"filled_shells": {"Ag 4d": {"electrons_per_atom": 9.9, "centre_eV": -5.13, "lower_mark_eV": -5.6, "upper_mark_eV": -4.6}}, "states_at_the_fermi_level_per_eV_per_atom": 0.44, "mean_states_per_eV_per_atom_in_ranges_from_the_fermi_level": {"−1.5 to 0 eV": 0.41, "−0.3 to 0 eV": 0.45, "0 to 0.3 eV": 0.42, "0 to 1.5 eV": 0.42}, "shares_at_the_fermi_level_percent": {"Sr 4d": 19, "Ag 4d": 2, "the rest": 79}, "states_at_the_fermi_level_per_eV_per_atom_of_its_element": {"Sr 4d": 0.76, "Ag 4d": 0.034}}, "ground_state": {"method": "r²SCAN", "program": "our DFT code", "energy_above_hull_meV_per_atom": 36, "magnetic_order": "none"}, "notes_on_the_results": {"notes": ["Within 1.5 eV of the Fermi level the density of states, per eV and atom and averaged over about 0.1 eV, is highest (0.46) at −0.60 eV. Within 1.5 eV of the Fermi level it is lowest (0.34) at −1.15 eV.", "The rest of the states lies in shells that aren't named, such as most elements' outer s, or in no orbital, as between the atoms. At the Fermi level it is so large that the named shells are a poor description. Most metals' empty p shells aren't projected on, so their neighbours' counts and shares take in part of that weight."]}, "run_times": {"this_property": ["Our DFT code, r²SCAN single point with density of states, 2 runs (9 atoms, 256 k-points, 1,575-point k-mesh for the density of states): 10 to 13 s each on 16 vCPUs (AMD EPYC).", "Of these, the runs added for the analysis of the shells (methods run: r²SCAN) used 2.7 vCPU-minutes.", "Of these, the runs added for the analysis of the Fermi level (methods run: r²SCAN) used 3.5 vCPU-minutes.", "A calculation may also rest on runs that weren't added for it."]}}